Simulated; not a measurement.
{"formula": "Ce2SiBr2", "space_group": "R-3m", "property": "Bader charges", "method": {"name": "r²SCAN+rVV10, with Bader's analysis of the density", "program": "our DFT code", "known_error": "In our tests on over 100 crystals, our DFT code's and VASP's mean charges of an element differed by 0.01 e in the median, and by about 0.3 e at most, in perchlorates, where our DFT code's match a calculation with all the electrons."}, "notes": ["A Bader charge is not an oxidation state: in a salt it's usually smaller, and in an alloy it also counts how the atoms share the space.", "Our own script averages the atoms' charges, and gives any maximum of the density on a bond between two like atoms of a non-metal or metalloid to those atoms.", "The remaining notes are on the crystal's structure and ground state.", "r²SCAN leaves the 4f electron of trivalent Ce at the Fermi level, which can make an insulator a metal. A partly filled 4f shell has several states in r²SCAN, and a calculation can end in one that is up to 0.1 eV per atom above the lowest.", "Beside the open 4f shell of trivalent Ce, Eu or Yb, the gap in r²SCAN+rVV10 usually opens at the 4f levels, and was 4 to 8 times too narrow in our tests on five oxides.", "r²SCAN+rVV10 can choose the wrong magnetic order, or give one to a crystal that really has none."], "caution": "The crystal's structure or ground state is in some doubt; see the notes after the results.", "structure": {"cell": {"a": 4.322, "c": 29.783}, "sites": [["Ce", "6c", 0, 0, 0.3899], ["Si", "3a", 0, 0, 0], ["Br", "6c", 0, 0, 0.2174]], "relaxed_in": "r²SCAN+rVV10", "starting_structure": "a calculated one from the Open Quantum Materials Database"}, "values": {"mean_charges_e": {"Ce": 1.64, "Si": -1.84, "Br": -0.72}, "mean_basin_volumes_Å3": {"Ce": 22.8, "Si": 35.2, "Br": 39.6}}, "ground_state": {"method": "r²SCAN+rVV10", "program": "our DFT code", "energy_above_hull_meV_per_atom": 11, "magnetic_order": "antiferromagnetic", "kind_of_order_is_decided_in_this_method": false}, "notes_on_the_results": {"notes": ["The remaining notes are on the crystal's structure and ground state.", "The magnetic order is undecided, since the states that were compared may fill their orbitals differently."]}, "run_times": {"this_property": ["Our DFT code, r²SCAN+rVV10 single point with Bader charges (10 atoms, 169 k-points, spin-polarised): 67 s on 16 vCPUs (Intel Xeon)."]}}